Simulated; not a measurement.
{"formula": "Bi2MgSe4", "space_group": "R-3m", "property": "refractive index and optical absorption", "method": {"name": "r²SCAN+rVV10 by independent particles, moved to HSE06's gap, without excitons, local fields, phonons or spin–orbit coupling", "program": "dft", "known_error": "In our test on PbTe, whose gap spin–orbit coupling nearly closes, this method falsely made it a solar cell of 28% efficiency."}, "notes": ["Local fields would lower the index and the absorption most for light polarised perpendicular to its layers. In our tests on four layered semiconductors, that index less the one within the layers was 0.2 to 0.6 too high, so a large birefringence may be half the real one, and a small one many times too small or of the wrong sign. If p, d or f levels of Bi form a band edge, spin–orbit coupling mixes them, which can brighten a weak or forbidden transition, though not one that parity forbids, and can shrink the spread between polarisations.", "The onsets share the error of HSE06's gap. In our tests on 56 compounds of Tl, Pb or Bi, HSE06 without spin–orbit coupling missed the measured gap by 0.5 eV on average, and was usually too wide.", "The remaining notes are on the crystal's structure and ground state.", "The ground state's two gaps alone don't show whether spin–orbit coupling has inverted the bands.", "Without spin–orbit coupling, the gap in r²SCAN+rVV10 of a compound of Pb, Bi or Po can be far wider than the real one, as it is in PbTe and Bi₂Te₃.", "With spin–orbit coupling a gap in r²SCAN+rVV10 is usually too narrow, unless the bands are inverted, so it needn't be nearer the real one than the gap without."], "caution": "Some of these results are doubtful; see the notes after them.", "values": {"refractive_index_at_long_wavelengths": 3.46, "electronic_permittivity": 12.0, "refractive_index_at_589_nm": 4.36, "refractive_index_at_589_nm_by_polarisation": {"across c": 4.45, "along c": 4.2}, "birefringence_at_long_wavelengths": 0.062, "birefringence_at_589_nm": 0.245, "abbe_number": null, "onset_of_direct_absorption_at_1_per_μm_eV": 1.77, "onset_above_band_gap_eV": 0.58, "onset_of_direct_absorption_at_10_per_μm_eV": 2.35, "direct_absorption_at_589_nm_per_μm": 6.4, "efficiency_of_an_ideal_solar_cell_0.5_μm_thick_by_direct_absorption_percent": 21.3}, "structure": {"cell": {"a": 4.072, "c": 39.001}, "sites": [["Mg", "3a", 0, 0, 0], ["Bi", "6c", 0, 0, 0.4226], ["Se", "6c", 0, 0, 0.1296], ["Se", "6c", 0, 0, 0.2958]], "relaxed_in": "r²SCAN+rVV10", "starting_structure": "a guess, made by putting other elements into a known structure and scaling its cell"}, "ground_state": {"method": "r²SCAN+rVV10", "program": "dft", "energy_above_hull_meV_per_atom": 12, "magnetic_order": "none"}, "notes_on_the_results": {"notes": ["Spin–orbit coupling takes much of HSE06's gap, so this spectrum, which lacks it, may be far from the real one.", "Every transition is moved up by 0.18 eV, which makes the least direct gap 1.20 eV, as in HSE06. That is also its band gap.", "The transition across r²SCAN+rVV10's least direct gap, at Γ, is weak: its Kane energy 2|p|²/m is 0.72 eV, as a mean over polarisations (0.00 across c and 2.2 along c). The first transition at that point whose mean Kane energy is 1 eV or more lies 1.08 eV higher.", "Direct absorption that is under 1 per μm, but can still matter in a thick piece, begins at the least direct gap of 1.20 eV.", "Some polarisation reaches 1 per μm at 1.39 eV, and at 1.89 eV all of them do, a spread of 0.49 eV. By axis, it is first reached at 1.89 eV across c and 1.39 eV along c.", "Up to 8 eV, the mean ε₂, smoothed, has peaks of 27 at 3.6 eV and 4.3 at 6.7 eV.", "Light of 589 nm lies above the direct gap, so the index there is the real part of a complex one, which we haven't tested and which can change fast with the wavelength. The mean index rises by 0.6785 from 656 to 486 nm, for an Abbe number of 5.0, which doesn't count, since the crystal absorbs at or near those wavelengths.", "Sunlight (AM1.5G) offers 40.0 mA/cm² above the band gap of 1.20 eV, of which a film 500 nm thick on a mirror, with no reflection at its front, absorbs 25.9. With only the radiative loss of a perfect absorber with that gap, a film's efficiency would be 21.3%.", "Spin–orbit coupling, which is left out, narrows the least direct gap by 0.70 eV, and may move the onsets by as much. The absorption at 589 nm could then be much stronger. A solar cell's efficiency could be far from this one.", "Spin–orbit coupling may invert these bands, which would make this spectrum's edge false."]}, "run_times": {"this_property": ["HSE06 single point with band energies (7 atoms, 100 k-points, bands at 4 k-points): 31 s on 16 vCPUs (AMD EPYC).", "r²SCAN+rVV10 single point with independent-particle optics, 2 runs (7 atoms, 98 k-points): 16 s (1 k-point for the optics, 12 empty bands) and 5.0 min (35 empty bands) on 4 vCPUs (AMD EPYC).", "Together these used 29 vCPU-minutes."]}}